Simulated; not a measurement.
{"formula": "Fe8Co", "space_group": "I4/mmm", "property": "orbital make-up of the electronic states", "method": {"name": "r²SCAN, with Löwdin's projections of the states", "program": "our DFT code", "known_error": "In our tests on 61 crystals, our DFT code and VASP agreed within 0.05 eV on a centre and 1 point on a share nine times in ten, but another choice of orbitals often changes a share by 10 to 60% of itself, and typically moves a centre by 0.1 eV, or by 0.3 for an early metal's d and 0.7 for a metal's p."}, "notes": ["Our DFT code projects the states on free atoms' orbitals, made orthogonal by Löwdin's method, and our own script averages over energy, so counts and shares are approximate.", "A shell's centre is the mean energy of the middle 80% of its filled states, over all its element's atoms, and its marks are the means around their 10% and 90% points. Its count includes its share of the bonds, so a formally empty shell has one too.", "Energies are from the Fermi level, and states are counted down to −12 eV. A shell may have gaps between its marks, so its centre is a mean and needn't be a level. Weight in a distant band can pull a mark far out, and the centre too.", "Densities of states are of both spins, and are converged to about 5%, except beside narrow peaks and in dips. Those at the Fermi level are averaged over about 0.1 eV, so beside a steep edge they take in its tail.", "The rest of the states lies in shells that aren't named, such as most elements' outer s, or in no orbital, as between the atoms. Most metals' empty p shells aren't projected on, so their neighbours' counts and shares take in part of that weight.", "The remaining notes are on the crystal's structure and ground state.", "r²SCAN puts the magnetic metals Cr, Fe and Co too low in energy beside many of their compounds, so one that has been made can seem unstable, most of all where that element is among its competing phases.", "r²SCAN can give a metal moments that are too large, or that the real one lacks, and can choose the wrong order."], "structure": {"cell": {"a": 8.588, "c": 2.843}, "sites": [["Fe", "8h", 0.3355, 0.3355, 0], ["Fe", "8i", 0.3344, 0, 0], ["Co", "2a", 0, 0, 0]], "relaxed_in": "r²SCAN", "starting_structure": "a calculated one from the Alexandria database"}, "values": {"filled_shells": {"Fe 3d": {"electrons_per_atom": 6.8, "centre_eV": -2.38, "lower_mark_eV": -4.5, "upper_mark_eV": -0.7}, "Co 3d": {"electrons_per_atom": 7.8, "centre_eV": -2.49, "lower_mark_eV": -4.5, "upper_mark_eV": -1.1}}, "states_at_the_fermi_level_per_eV_per_atom": 0.71, "mean_states_per_eV_per_atom_in_ranges_from_the_fermi_level": {"−1.5 to 0 eV": 1.4, "−0.3 to 0 eV": 0.68, "0 to 0.3 eV": 0.5, "0 to 1.5 eV": 0.49}, "shares_at_the_fermi_level_percent": {"Fe 3d": 85, "Co 3d": 5, "the rest": 10}, "states_at_the_fermi_level_per_eV_per_atom_of_its_element": {"Fe 3d": 0.68, "Co 3d": 0.29}}, "ground_state": {"method": "r²SCAN", "program": "our DFT code", "energy_above_hull_meV_per_atom": 2, "magnetic_order": "ferromagnetic"}, "notes_on_the_results": {"notes": ["Within 1.5 eV of the Fermi level the density of states, per eV and atom and averaged over about 0.1 eV, is highest (1.96) at the lower end of that range. Within 1.5 eV of the Fermi level it is lowest (0.27) at +0.40 eV."]}, "run_times": {"this_property": ["Our DFT code, r²SCAN single point with density of states (9 atoms, 13×13×13 k-mesh, 24×24×24 k-mesh for the density of states, spin-polarised): 1.8 min on 16 vCPUs (AMD EPYC)."]}}